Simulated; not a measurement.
{"formula": "K2Ag2TeSe4", "space_group": "C2/m", "property": "Bader charges", "method": {"name": "r²SCAN+rVV10, with Bader's analysis of the density", "program": "our DFT code", "known_error": "In our tests on over 100 crystals, our DFT code's and VASP's mean charges of an element differed by 0.01 e in the median, and by about 0.3 e at most, in perchlorates, where our DFT code's match a calculation with all the electrons."}, "notes": ["A Bader charge is not an oxidation state: in a salt it's usually smaller, and in an alloy it also counts how the atoms share the space.", "Our own script averages the atoms' charges, and gives any maximum of the density on a bond between two like atoms of a non-metal or metalloid to those atoms.", "Electrons between the atoms, as in an electride, count as an atom's unless the density has a maximum there.", "The values leave out spin–orbit coupling.", "The remaining notes are on the crystal's structure and ground state.", "r²SCAN+rVV10 puts Cu's and Ag's filled d levels too high, so such a compound's gap is typically 0.6 to 1.1 eV too narrow, and can close."], "values": {"mean_charges_e": {"K": 0.8, "Ag": 0.22, "Te": 0.92, "Se": -0.74}, "mean_basin_volumes_Å3": {"K": 21.2, "Ag": 19.9, "Te": 22.7, "Se": 32.9}}, "structure": {"cell": {"a": 15.723, "b": 4.18, "c": 7.746, "beta": 111.7}, "sites": [["K", "4i", 0.1392, 0, 0.573], ["Ag", "4i", 0.3121, 0, 0.02], ["Te", "2a", 0, 0, 0], ["Se", "4i", 0.1918, 0, 0.2041], ["Se", "4i", 0.4895, 0, 0.2443]], "relaxed_in": "r²SCAN+rVV10", "starting_structure": "a calculated one from the Alexandria database"}, "ground_state": {"method": "r²SCAN+rVV10", "program": "our DFT code", "energy_above_hull_meV_per_atom": 43, "magnetic_order": "none"}, "notes_on_the_results": {"notes": ["The remaining notes are on the crystal's structure and ground state.", "Spin–orbit coupling takes the ground state's density of states at the Fermi level from 0.10 to 0.12 per eV per atom."]}, "run_times": {"this_property": ["Our DFT code, r²SCAN+rVV10 single point with Bader charges (9 atoms, 432 k-points): 19 s on 16 vCPUs (Intel Xeon)."]}}